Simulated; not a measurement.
{"formula": "Na2SO4·8H2O", "space_group": "P-1", "property": "relaxed structure and formation energy", "method": {"name": "r²SCAN+rVV10", "program": "dft", "known_error": "On molecular and organic crystals with hydrogen in our tests, none with a Hubbard U, it put 14 formation energies 0.1 eV per atom below their measured enthalpies, and made volumes 5% too small, on average. Its competing phases and elements may have used any of our builds. Put on one zero, their energies agreed within 0.13 meV per atom in nine of ten, but about one magnetic run in fifty ended in another state."}, "notes": ["A learned potential took the relaxation's first steps, and DFT finished it. No distortion of lower symmetry was looked for, except any that an order of spins or orbitals brings, so the crystal may be unstable against one.", "The hull is built from a list of measured and predicted phases of these elements, in the same method. Most of those were relaxed by a learned potential and then loosely by DFT, which in a few left the potential's cell as it was.", "The formation energy leaves out zero-point energy, which matters with so much hydrogen.", "A label such as Na1 counts that element's sites, in the structure's order.", "The formation energy is relative to bcc Na, H₂ molecules, orthorhombic S₈ and O₂ molecules.", "Our list of phases has no other structure of this formula, so none was compared.", "The gap in r²SCAN+rVV10 is typically 20 to 30% too narrow, by our tests."], "values": {"formation_energy_eV_per_atom": -1.279, "energy_above_hull_meV_per_atom": 0, "cohesive_energy_eV_per_atom": 3.76, "band_gap_eV": 5.9, "gap_is_direct": false, "least_direct_gap_eV": 5.91, "density_g_per_cm3": 1.85, "volume_Å3_per_atom": 8.31, "magnetic_order": "none", "dimensions_of_bonding": 1, "is_polar": false, "nearest_neighbours_Å": {"H–O": 0.97, "S–O": 1.48, "Na–O": 2.31}, "neighbours": {"Na1, Na2 and Na3": "6 O at 2.31 to 2.55 Å", "H1, H2, H3, H4, H5, H6, H8, H11, H12, H13, H14, H15 and H16": "1 O at 0.97 to 0.98 Å, facing 1 O at 1.77 to 1.98 Å (O–H···O 148 to 178°)", "H7": "1 O at 0.97 Å, facing 1 O at 2.00 Å (O–H···O 156°)", "H9 and H10": "1 O at 0.98 to 0.99 Å, facing 1 O at 1.73 Å (O–H···O 169 to 172°)", "S": "4 O (2 at 1.48, 1 at 1.49 and 1 at 1.50 Å)", "O1, O5, O6, O8, O10, O11 and O12": "2 H at 0.97 to 0.99 Å (103 to 108° apart) and 1 Na at 2.33 to 2.55 Å", "O2": "1 S at 1.48 Å and 1 Na at 2.37 Å", "O3": "1 S at 1.48 Å and 2 Na at 2.35 and 2.44 Å", "O4": "2 H at 0.98 Å (103° apart) and 2 Na at 2.31 and 2.38 Å (Na–O–Na 108°)", "O7 and O9": "1 S at 1.49 to 1.50 Å"}, "shortest_distances_of_other_pairs_Å": {"Na–Na": 3.77}, "lowest_mixture_of_other_formulas": [{"formula": "H2O", "space_group": "R-3", "share_of_atoms": 0.774, "formation_energy_eV_per_atom": -1.067, "structure_is_from": "the Materials Project"}, {"formula": "Na2SO4", "space_group": "Fddd", "share_of_atoms": 0.226, "formation_energy_eV_per_atom": -2.009, "structure_is_from": "the Materials Project"}], "energy_above_that_mixture_meV_per_atom": 0}, "measured": ["Measured: volume 8.45 Å³/atom (293 K, diffraction)."], "structure": {"cell": {"a": 7.857, "b": 8.042, "c": 8.196, "alpha": 85.75, "beta": 85.96, "gamma": 88.37}, "sites": [["Na", "1a", 0, 0, 0], ["Na", "1f", 0.5, 0, 0.5], ["Na", "2i", 0.1353, 0.5915, 0.8183], ["H", "2i", 0.0567, 0.6631, 0.508], ["H", "2i", 0.1132, 0.4024, 0.4046], ["H", "2i", 0.1252, 0.2526, 0.7129], ["H", "2i", 0.1369, 0.1176, 0.456], ["H", "2i", 0.1661, 0.9219, 0.6911], ["H", "2i", 0.1681, 0.9443, 0.391], ["H", "2i", 0.2034, 0.3094, 0.1012], ["H", "2i", 0.2502, 0.2409, 0.9345], ["H", "2i", 0.3021, 0.9147, 0.8178], ["H", "2i", 0.3084, 0.3097, 0.6407], ["H", "2i", 0.4003, 0.0918, 0.1501], ["H", "2i", 0.4178, 0.6605, 0.454], ["H", "2i", 0.4419, 0.6507, 0.9153], ["H", "2i", 0.4643, 0.9092, 0.1698], ["H", "2i", 0.4896, 0.3307, 0.3867], ["H", "2i", 0.4935, 0.4835, 0.8376], ["S", "2i", 0.2124, 0.6688, 0.204], ["O", "2i", 0.0323, 0.3116, 0.4069], ["O", "2i", 0.1075, 0.8236, 0.2147], ["O", "2i", 0.1322, 0.5499, 0.1059], ["O", "2i", 0.1837, 0.8838, 0.805], ["O", "2i", 0.1962, 0.0104, 0.48], ["O", "2i", 0.2199, 0.3226, 0.7305], ["O", "2i", 0.2286, 0.5909, 0.374], ["O", "2i", 0.2284, 0.2048, 0.0512], ["O", "2i", 0.3866, 0.7077, 0.1301], ["O", "2i", 0.4413, 0.5938, 0.8144], ["O", "2i", 0.4843, 0.2895, 0.5027], ["O", "2i", 0.4884, 0.0206, 0.2009]], "relaxed_in": "r²SCAN+rVV10", "before_relaxation": {"source": "a calculated one from the Materials Project", "space_group": "P-1", "cell": {"a": 8.068, "b": 8.257, "c": 8.397, "alpha": 85.66, "beta": 86.07, "gamma": 88.26}, "sites": [["Na", "1a", 0, 0, 0], ["Na", "1f", 0.5, 0, 0.5], ["Na", "2i", 0.1371, 0.5938, 0.8212], ["H", "2i", 0.054, 0.6662, 0.5089], ["H", "2i", 0.1094, 0.4063, 0.4042], ["H", "2i", 0.1225, 0.2581, 0.7235], ["H", "2i", 0.144, 0.1165, 0.4493], ["H", "2i", 0.1618, 0.9239, 0.6914], ["H", "2i", 0.1716, 0.943, 0.3891], ["H", "2i", 0.2064, 0.3022, 0.109], ["H", "2i", 0.2496, 0.2392, 0.9423], ["H", "2i", 0.2967, 0.9192, 0.8157], ["H", "2i", 0.3051, 0.3096, 0.6539], ["H", "2i", 0.409, 0.0864, 0.1527], ["H", "2i", 0.4193, 0.6621, 0.4495], ["H", "2i", 0.4429, 0.6465, 0.9156], ["H", "2i", 0.4695, 0.9055, 0.1748], ["H", "2i", 0.4849, 0.3328, 0.3957], ["H", "2i", 0.4982, 0.4858, 0.835], ["S", "2i", 0.2097, 0.6668, 0.2065], ["O", "2i", 0.0351, 0.3125, 0.4078], ["O", "2i", 0.106, 0.8187, 0.2144], ["O", "2i", 0.1322, 0.5487, 0.1103], ["O", "2i", 0.1809, 0.8864, 0.8035], ["O", "2i", 0.1994, 0.0095, 0.4754], ["O", "2i", 0.2192, 0.3211, 0.7433], ["O", "2i", 0.2239, 0.5925, 0.3756], ["O", "2i", 0.2337, 0.2012, 0.0573], ["O", "2i", 0.3813, 0.7042, 0.1349], ["O", "2i", 0.4438, 0.5937, 0.8141], ["O", "2i", 0.4818, 0.2917, 0.5094], ["O", "2i", 0.4958, 0.0155, 0.2022]]}}, "notes_on_the_results": {"notes": ["Through its 6 O, Na1 shares corners with 2 Na (Na–O–Na 108°) and 2 S. Through its 6 O, Na2 shares no corner. Through its 6 O, Na3 shares an edge with 1 Na, and corners with 1 Na (Na–O–Na 108°) and 2 S. Through its 4 O, S shares corners with 3 Na.", "The strongest bonds, judged by their lengths, form chains and separate NaO₆H₁₂ groups, and the shortest contact between those is H–O at 1.73 Å. Between atoms other than H it is O–O at 2.71 Å.", "The relaxed crystal is itself among the listed phases, one from the Materials Project, and the Materials Project or the COD lists a sample in its space group.", "No moments survive from a start with parallel spins.", "The band gap is indirect, from the zone-boundary point k = (0, 0.5, 0.5) to Γ. The least direct gap lies at Γ. Here k is in the reciprocal axes of the conventional cell."]}, "run_times": {"relaxation_and_ground_state": ["The learned potential PET-MAD, first guess at the structure, which DFT may not use (62 atoms): 27 s on 4 vCPUs (AMD EPYC).", "r²SCAN+rVV10 single point (62 atoms, 16 k-points, spin-polarised): 20 s on 16 vCPUs (AMD EPYC).", "r²SCAN+rVV10 relaxation, 2 runs (62 atoms): 22 s (90 k-points, 2 steps) and 26 s (16 k-points, 8 steps) on 16 vCPUs (AMD EPYC).", "r²SCAN+rVV10 single point with band energies, 2 runs (62 atoms, 3×3×3 k-mesh): 28 s (bands at 89 k-points) and 37 s (bands at 37 k-points) on 16 vCPUs.", "Together these used 37 vCPU-minutes."]}}